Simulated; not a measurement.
{"formula": "Na2Ag2HgCl6", "space_group": "C2/m", "property": "effective masses", "method": {"name": "r²SCAN+rVV10 without spin–orbit coupling or phonons, as the bare bands' conductivity masses, averaged over each edge's carriers at 300 K", "program": "The DFT code and BoltzTraP2 26.3.1", "known_error": "In our tests against HSE06 with spin–orbit coupling, r²SCAN's mean masses were 8% off for the electrons of 12 semiconductors and 13% off for the holes of nine, which were mostly too light."}, "notes": ["A carrier's mass is the harmonic mean over directions.", "The distance to the next band is the least at one k-point, among the states within 0.1 eV of the edge.", "Spin–orbit coupling on its heavy atoms can change the masses markedly.", "Coordinates of k are in the reciprocal axes of the conventional cell.", "The remaining notes are on the crystal's structure and ground state.", "r²SCAN+rVV10 puts Cu's and Ag's filled d levels too high, so such a compound's gap is typically 1 to 2 eV too narrow, and can close."], "structure": {"cell": {"a": 6.768, "b": 11.826, "c": 6.648, "beta": 108.89}, "sites": [["Na", "4g", 0, 0.3346, 0], ["Ag", "4h", 0, 0.1724, 0.5], ["Hg", "2a", 0, 0, 0], ["Cl", "4i", 0.2356, 0, 0.7594], ["Cl", "8j", 0.2408, 0.167, 0.2491]], "relaxed_in": "r²SCAN+rVV10", "starting_structure": "a calculated one from the Alexandria database"}, "values": {"electron_mass_mₑ": 0.54, "electron_masses_by_direction_mₑ": {"at 6° from [101]": 0.46, "at 7° from [10−1]": 0.58, "along b": 0.59}, "electron_density_of_states_mass_mₑ": 0.52, "effective_density_of_conduction_states_at_300_K_per_cm3": 9.5e+18, "conduction_bottom_at": "Γ", "distance_to_the_next_conduction_band_eV": 2.49, "hole_mass_mₑ": 2.3, "hole_masses_by_direction_mₑ": {"at 7° from the normal to the ab plane": 1.6, "along b": 1.9, "at 7° from a": 6.4}, "hole_density_of_states_mass_mₑ": 4.1, "effective_density_of_valence_states_at_300_K_per_cm3": 2.1e+20, "valence_top_at": "near k = (0.46, 0.02, 0.31)", "distance_to_the_next_valence_band_eV": 0.0}, "ground_state": {"method": "r²SCAN+rVV10", "program": "dft", "energy_above_hull_meV_per_atom": 19, "magnetic_order": "none"}, "run_times": {"this_property": ["r²SCAN+rVV10 single point with band energies, 5 runs (11 atoms, 36 k-points): from 7 s to 24 s (both of those: bands at 320 k-points) on 16 vCPUs, summing to 64 s.", "r²SCAN+rVV10 single point with band energies (11 atoms, 36 k-points, bands at 1 k-point): 9 s on 4 vCPUs (Intel Xeon).", "BoltzTraP2, band interpolation and Boltzmann transport (11 atoms, 5 bands, 596 irreducible k-points): 7 s on 4 vCPUs (AMD EPYC).", "Together these used 18 vCPU-minutes."]}}